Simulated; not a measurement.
{"formula": "Ti7Co6", "space_group": "R-3m", "property": "plasma frequency and Fermi velocity", "method": {"name": "r²SCAN", "program": "The DFT code and BoltzTraP2 26.3.1", "known_error": "In our tests on 28 metals, its plasma frequencies missed the measured ones by 13% in the median and were mostly too high, most of all in the magnets Fe and FeSn, at 1.7 and 2.6 times the measured."}, "notes": ["BoltzTraP2 interpolated the bands from 484 irreducible k-points. The sums over the Fermi surface are at 300 K, without spin–orbit coupling. The plasma frequency is Drude's, unscreened. All electrons are taken to have one mean free path λ, which isn't calculated. Correlations that make electrons heavier are left out.", "These are the figures of the magnetic order that is given, and can change much with that order.", "The remaining notes are on the crystal's structure and ground state.", "r²SCAN puts the magnetic metals Cr, Fe and Co too low in energy beside many of their compounds, so one that has been made can seem unstable, most of all where that element is among its competing phases."], "caution": "The crystal's structure or ground state is in some doubt; see the notes after the results.", "values": {"plasma_frequency_eV": 1.71, "rms_fermi_velocity_1e5_m_per_s": 1.4, "resistivity_times_mean_free_path_1e-16_ohm_m2": 25.2, "lowest_plasma_frequency_eV": 1.47, "highest_plasma_frequency_eV": 1.83, "resistivity_times_mean_free_path_along_best_axis_1e-16_ohm_m2": 21.5, "resistivity_times_mean_free_path_along_worst_axis_1e-16_ohm_m2": 38.4}, "structure": {"cell": {"a": 4.916, "c": 24.657}, "sites": [["Ti", "3a", 0, 0, 0], ["Ti", "6c", 0, 0, 0.167], ["Ti", "6c", 0, 0, 0.3423], ["Ti", "6c", 0, 0, 0.4472], ["Co", "18h", 0.1642, 0.8358, 0.7448]], "relaxed_in": "r²SCAN", "starting_structure": "a calculated one from the Open Quantum Materials Database"}, "ground_state": {"method": "r²SCAN", "program": "dft", "energy_above_hull_meV_per_atom": 157, "magnetic_order": "antiferromagnetic", "kind_of_order_is_decided_in_this_method": false}, "notes_on_the_results": {"notes": ["The plasma frequency is 1.83 eV in the ab plane and 1.47 along c, with a root mean square of 1.71. On their own k-mesh, these sums have 0.76 states per eV and atom at the Fermi level.", "The resistivity times λ is 21.5 × 10⁻¹⁶ Ω m² in the ab plane and 38.4 along c, with a harmonic mean of 25.2.", "The remaining notes are on the crystal's structure and ground state.", "The magnetic order is undecided, since the lowest states are too close to rank with confidence. DFT often gives a metal weak moments that the real one lacks, so this one's may not be real."]}, "run_times": {"this_property": ["r²SCAN single point with band energies, 12 runs (26 atoms, 256 k-points, spin-polarised): from 28 s (bands at 30 k-points) to 1.8 min (bands at 160 k-points) on 16 vCPUs (AMD EPYC), summing to 16 min.", "BoltzTraP2, band interpolation and Boltzmann transport, 4 runs (26 atoms, 46 bands): from 7 s (72 irreducible k-points) to 11 s (484 irreducible k-points) on 4 vCPUs (Intel Xeon), summing to 37 s.", "Together these used 4.4 vCPU-hours."]}}